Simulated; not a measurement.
{"formula": "BaGe2", "space_group": "I4_1/amd", "property": "Bader charges", "method": {"name": "r²SCAN, with Bader's analysis of the density", "program": "our DFT code", "known_error": "In our tests on over 100 crystals, our DFT code's and VASP's mean charges of an element differed by 0.01 e in the median, and by about 0.3 e at most, in perchlorates, where our DFT code's match a calculation with all the electrons."}, "notes": ["A Bader charge is not an oxidation state: in a salt it's usually smaller, and in an alloy it also counts how the atoms share the space.", "Our own script averages the atoms' charges, and gives any maximum of the density on a bond between two like atoms of a non-metal or metalloid to those atoms.", "Electrons between the atoms, as in an electride, count as an atom's unless the density has a maximum there.", "The remaining notes are on the crystal's structure and ground state.", "The measured crystal that matches it was made under high pressure, and may be only metastable at normal pressure.", "A real form can lie above another if it is made at high pressure or temperature. DFT can also misrank two forms, as r²SCAN puts rutile above anatase, and hcp Co above bcc."], "caution": "The crystal's structure or ground state is in some doubt; see the notes after the results.", "values": {"mean_charges_e": {"Ba": 1.25, "Ge": -0.62}, "mean_basin_volumes_Å3": {"Ba": 28.0, "Ge": 28.3}}, "structure": {"origin_choice": 2, "cell": {"a": 4.793, "c": 14.722}, "sites": [["Ba", "4a", 0, 0.75, 0.125], ["Ge", "8e", 0, 0.25, 0.292]], "relaxed_in": "r²SCAN", "starting_structure": "a measured one from the Crystallography Open Database"}, "ground_state": {"method": "r²SCAN", "program": "our DFT code", "energy_above_hull_meV_per_atom": 49, "magnetic_order": "none"}, "notes_on_the_results": {"notes": ["The remaining notes are on the crystal's structure and ground state.", "The crystal lies 49 meV per atom above another structure of this formula, one from the Materials Project in space group Pnma."]}, "run_times": {"this_property": ["Our DFT code, r²SCAN single point with Bader charges (6 atoms, 512 k-points): 12 s on 4 vCPUs (AMD EPYC)."]}}